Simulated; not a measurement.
{"material": "amorphous SiO₂/largely crystalline HfO₂ with an oxide layer of 75% W and 25% Mo", "family": "dipole layers between amorphous silica and largely crystalline hafnia", "design": {"dopant": "W", "codopant": "Mo", "share": 25}, "added_cations_1e14_per_cm2": {"Mo": 1.81, "W": 5.44}, "method": "Learned potentials made this structure. NEP89 quenched the two films, and PET-MAD relaxed them, and then, with every mass set to 25 u, melted the middle of the stack at 5000 K, held it at 3200 K for 4.5 ps, cooled it to 1400 K in 9 ps and then to 100 K, and relaxed it. r²SCAN at 500 eV (PAW, Γ point, dipole correction) then relaxed it for up to 12 steps, towards 0.12 eV/Å. Atoms tagged 0 stayed where the potentials put them, and those tagged 2 moved as one body. The undoped stacks' and crystalline oxides' values were calculated beforehand in the DFT code, with the same PAW files. A threshold shift is the vacuum step of a blank, which is the same stack with a layer of HfO₂, less this stack's.", "check_against_measurements": "This method missed its check: for six elements, differences between mean shifts were 0.32 V off, where 0.25 was allowed and predicting no change gives 0.44. That supports a large change's direction, and not its size. The other quantities are unchecked. No measured shift was compared for Mo. No measured shift was compared for W.", "limits": "There is no silicon channel, gate metal or fixed charge, and the layer was put at the interface by hand. The potentials have no explicit long-range electrostatics. PET-MAD's energies favour large dipoles more than r²SCAN's do, so it probably exaggerates differences between layers. The slab's free faces can set its gap. The melt's height is fixed by an assumed volume for each oxide, which the added thickness mostly repeats.", "note": "This is one small glass. Its step scatters from glass to glass by 0.6 to 1.2 V, depending on the layer, so only the mean of many is a prediction. A state's shares are as the DFT code divides it among the atoms, and another division would give other shares.", "zero_of_the_shifts": "The blank only adds HfO₂ to HfO₂, which should shift nothing, yet its vacuum step lies 0.26 ± 0.05 V from that of the stack with no layer, for an unknown cause. So the zero of these shifts is unsure by about that much, and those from the blank were mostly more negative than the measured ones. This layer's mean shift is negative from the blank and positive from the stack with no layer, so the calculation doesn't show which way it moves a threshold.", "threshold_shift_of_all_cells_V": {"mean": -0.197, "standard_error": 0.074, "cells": 125, "mean_from_the_stack_with_no_layer": 0.069}, "r2SCAN": {"vacuum_step_hafnia_less_silica_eV": -1.184, "slab_gap_eV": 2.317, "highest_filled_state_shares": {"Si": 0.0, "O": 0.95, "Hf": 0.05, "W": 0.0, "Mo": 0.0}, "lowest_empty_state_shares": {"Si": 0.0, "O": 0.41, "Hf": 0.03, "W": 0.09, "Mo": 0.46}, "threshold_shift_V": -0.416, "largest_force_left_eV_per_angstrom": 0.217, "dopants": {"Mo": {"effective_coordination_number": 3.99, "oxygen_bond_angstrom": 1.801, "share_of_its_oxygens_on_Si": 0.0, "share_of_its_oxygens_on_Hf": 0.56}, "W": {"effective_coordination_number": 4.45, "oxygen_bond_angstrom": 1.834, "share_of_its_oxygens_on_Si": 0.04, "share_of_its_oxygens_on_Hf": 0.64}}, "Si_O_Si_bridges": 47, "oxygens_on_one_Si": 2, "O_O_bonds": 0}, "structure_from_the_learned_potentials": {"cell_angstrom": [10.5, 10.5, 31.0], "elements": "Si Si Si Si O Si O O O O O O O O Si O Si O O O O Si Si O Si O Si Si O Si O Si O O Si O O Si Si O Si O O O Si O Si O O O O O O O O Si O O O Si O O O O O O Si O O O Si O O O O Hf Hf Hf O O Hf O Hf O Hf O O Hf O O Hf Hf O O Hf Hf O O Hf Hf O O O O Hf O O Hf O Hf O O Hf O O O O O O O Hf O O O O Hf Hf O O O O O Hf Hf O O O O O O O O Hf Hf O W O O O W W O O Mo W O O O O O O O O O Mo O O O O O O O W O O W", "tags": "10110101010010101001100110010000001010010001110011011111001011010101111012222222211112211112212111111122111221212121221211121121221112221212222211111111111111111111111111111111", "positions_angstrom": [[3.771, 0.129, 11.663], [0.029, 0.477, 6.36], [5.178, 2.709, 12.213], [1.353, 0.986, 9.971], [0.359, 4.674, 5.721], [9.398, 2.502, 11.114], [9.82, 3.483, 7.743], [8.811, 1.177, 11.85], [0.684, 6.24, 7.931], [4.414, 1.286, 12.558], [0.181, 1.954, 5.709], [3.672, 9.9, 8.012], [10.206, 7.54, 10.135], [10.15, 7.222, 5.732], [4.612, 3.926, 9.64], [7.643, 7.976, 5.81], [10.306, 6.155, 9.28], [6.54, 6.491, 7.608], [8.519, 3.264, 5.44], [4.679, 10.315, 10.346], [1.372, 8.033, 12.187], [5.299, 6.483, 8.62], [2.772, 0.63, 7.411], [3.206, 4.303, 10.371], [8.482, 10.128, 11.532], [7.267, 3.893, 7.662], [9.726, 9.904, 8.881], [3.154, 4.878, 11.909], [4.418, 3.445, 8.112], [9.18, 8.419, 6.237], [9.658, 9.838, 5.561], [4.358, 3.107, 6.541], [4.987, 6.878, 5.529], [2.139, 1.494, 8.639], [0.201, 4.92, 11.929], [1.559, 10.446, 6.569], [3.649, 9.195, 12.437], [0.732, 6.16, 6.301], [6.57, 6.749, 6.02], [5.3, 8.012, 9.173], [3.713, 6.039, 6.192], [9.44, 8.628, 7.856], [3.912, 6.239, 7.796], [6.469, 2.46, 13.123], [4.162, 9.137, 9.353], [3.484, 6.475, 11.933], [8.556, 4.02, 8.617], [9.779, 0.637, 7.805], [0.988, 9.341, 18.409], [9.986, 6.302, 12.437], [2.232, 6.563, 5.799], [0.283, 2.092, 10.39], [5.492, 5.306, 9.69], [9.476, 9.014, 12.186], [8.421, 3.122, 9.963], [10.362, 7.736, 11.752], [7.074, 5.351, 5.369], [8.817, 5.601, 8.94], [9.724, 3.662, 12.197], [9.993, 3.36, 6.132], [0.46, 5.094, 10.322], [2.484, 10.024, 20.356], [3.708, 4.437, 5.844], [0.618, 10.051, 9.684], [3.584, 1.677, 6.452], [1.678, 4.678, 12.551], [7.146, 3.866, 6.038], [5.373, 2.847, 10.595], [2.947, 8.334, 10.094], [8.484, 9.98, 9.918], [2.89, 7.957, 11.683], [5.812, 2.971, 5.808], [7.77, 5.8, 21.871], [0.733, 6.684, 25.578], [7.736, 6.684, 25.571], [4.236, 0.065, 24.1], [5.985, 2.73, 25.201], [7.736, 0.067, 24.102], [5.985, 4.2, 23.808], [9.488, 6.729, 23.615], [9.485, 2.729, 25.207], [1.454, 1.41, 19.145], [4.382, 9.461, 20.516], [4.743, 2.974, 20.517], [0.481, 9.635, 20.434], [5.987, 6.728, 23.615], [9.486, 4.2, 23.816], [7.933, 4.314, 20.204], [1.042, 7.748, 21.018], [4.287, 5.348, 22.007], [7.732, 9.784, 19.945], [7.736, 5.315, 24.098], [7.732, 3.877, 25.628], [2.446, 4.283, 20.499], [0.736, 5.317, 24.103], [9.417, 5.97, 17.483], [6.034, 5.221, 20.036], [7.75, 3.026, 21.86], [6.035, 1.477, 14.823], [1.169, 3.373, 19.124], [2.235, 0.589, 16.611], [4.08, 1.888, 15.267], [2.482, 1.481, 23.618], [2.484, 9.453, 23.817], [9.376, 1.687, 21.498], [9.922, 3.249, 20.233], [9.131, 8.561, 20.768], [0.734, 0.067, 24.103], [5.987, 1.477, 23.618], [5.794, 6.674, 21.492], [2.482, 6.731, 23.62], [0.69, 5.482, 22.014], [4.236, 5.316, 24.099], [2.719, 6.671, 16.764], [4.237, 6.682, 25.573], [3.734, 6.308, 19.704], [9.484, 9.452, 23.812], [4.236, 3.875, 25.626], [5.878, 0.384, 19.812], [5.986, 9.449, 23.811], [6.055, 1.748, 21.536], [0.427, 0.389, 21.981], [9.048, 7.846, 17.209], [0.735, 1.435, 25.578], [2.717, 4.186, 15.374], [9.693, 6.744, 21.445], [2.485, 2.729, 25.203], [9.421, 0.447, 19.894], [7.734, 9.126, 25.628], [0.732, 9.127, 25.629], [4.6, 0.307, 21.972], [10.133, 10.11, 16.121], [2.498, 6.347, 21.482], [2.484, 7.98, 25.205], [4.236, 9.124, 25.627], [0.736, 3.877, 25.631], [4.041, 7.878, 21.68], [7.736, 1.434, 25.577], [7.116, 2.422, 19.597], [4.235, 1.433, 25.572], [2.486, 4.202, 23.814], [9.485, 1.48, 23.621], [5.986, 7.978, 25.201], [9.484, 7.978, 25.201], [5.767, 7.385, 13.356], [2.333, 2.272, 15.63], [3.08, 4.223, 18.141], [1.199, 3.019, 17.005], [3.881, 9.422, 18.422], [4.155, 4.54, 19.588], [2.39, 10.456, 18.316], [9.173, 5.935, 19.697], [0.702, 5.224, 18.274], [1.856, 5.244, 16.617], [6.714, 4.78, 16.595], [7.857, 8.284, 14.927], [5.503, 5.989, 16.625], [8.126, 5.602, 15.858], [6.183, 1.324, 16.994], [7.809, 9.974, 17.938], [7.687, 0.301, 15.236], [6.302, 8.348, 20.443], [6.387, 3.397, 15.527], [5.352, 9.919, 14.547], [5.608, 1.919, 18.491], [2.336, 0.695, 11.197], [7.683, 0.377, 21.817], [1.416, 1.931, 14.251], [7.06, 9.727, 12.234], [4.272, 3.988, 12.692], [0.301, 5.731, 15.89], [5.438, 3.731, 18.089], [8.569, 9.504, 16.333], [7.941, 4.54, 18.078], [3.904, 1.477, 18.471], [6.534, 8.829, 13.793]]}, "structure_after_r2SCAN": {"cell_angstrom": [10.5, 10.5, 31.0], "elements": "Si Si Si Si O Si O O O O O O O O Si O Si O O O O Si Si O Si O Si Si O Si O Si O O Si O O Si Si O Si O O O Si O Si O O O O O O O O Si O O O Si O O O O O O Si O O O Si O O O O Hf Hf Hf O O Hf O Hf O Hf O O Hf O O Hf Hf O O Hf Hf O O Hf Hf O O O O Hf O O Hf O Hf O O Hf O O O O O O O Hf O O O O Hf Hf O O O O O Hf Hf O O O O O O O O Hf Hf O W O O O W W O O Mo W O O O O O O O O O Mo O O O O O O O W O O W", "tags": "10110101010010101001100110010000001010010001110011011111001011010101111012222222211112211112212111111122111221212121221211121121221112221212222211111111111111111111111111111111", "positions_angstrom": [[3.807, 0.187, 11.67], [0.029, 0.477, 6.36], [5.17, 2.783, 12.249], [1.364, 1.006, 9.979], [0.359, 4.674, 5.721], [9.437, 2.545, 11.111], [9.82, 3.483, 7.743], [8.872, 1.219, 11.858], [0.684, 6.24, 7.931], [4.461, 1.346, 12.548], [0.181, 1.954, 5.709], [3.672, 9.9, 8.012], [10.215, 7.564, 10.126], [10.15, 7.222, 5.732], [4.607, 3.948, 9.64], [7.643, 7.976, 5.81], [10.301, 6.171, 9.276], [6.54, 6.491, 7.608], [8.519, 3.264, 5.44], [4.7, 10.334, 10.35], [1.389, 8.03, 12.194], [5.299, 6.483, 8.62], [2.772, 0.63, 7.411], [3.211, 4.38, 10.368], [8.512, 10.175, 11.547], [7.267, 3.893, 7.662], [9.726, 9.904, 8.881], [3.168, 4.964, 11.904], [4.418, 3.445, 8.112], [9.18, 8.419, 6.237], [9.658, 9.838, 5.561], [4.358, 3.107, 6.541], [4.987, 6.878, 5.529], [2.139, 1.494, 8.639], [0.207, 4.975, 11.93], [1.559, 10.446, 6.569], [3.656, 9.268, 12.468], [0.732, 6.16, 6.301], [6.57, 6.749, 6.02], [5.291, 8.013, 9.178], [3.713, 6.039, 6.192], [9.44, 8.628, 7.856], [3.912, 6.239, 7.796], [6.503, 2.731, 13.148], [4.17, 9.155, 9.362], [3.56, 6.549, 11.957], [8.556, 4.02, 8.617], [9.779, 0.637, 7.805], [1.586, 10.3, 18.673], [9.959, 6.342, 12.427], [2.232, 6.563, 5.799], [0.316, 2.139, 10.382], [5.511, 5.31, 9.685], [9.507, 9.054, 12.177], [8.432, 3.139, 9.975], [10.376, 7.765, 11.745], [7.074, 5.351, 5.369], [8.817, 5.601, 8.94], [9.765, 3.691, 12.21], [9.993, 3.36, 6.132], [0.454, 5.118, 10.322], [3.111, 11.028, 20.616], [3.708, 4.437, 5.844], [0.607, 10.078, 9.703], [3.584, 1.677, 6.452], [1.69, 4.806, 12.546], [7.146, 3.866, 6.038], [5.352, 2.887, 10.622], [2.95, 8.386, 10.125], [8.485, 10.001, 9.933], [2.917, 8.017, 11.717], [5.812, 2.971, 5.808], [8.391, 6.801, 22.113], [1.358, 7.719, 25.833], [8.361, 7.718, 25.826], [4.861, 1.1, 24.356], [6.61, 3.764, 25.456], [8.36, 1.102, 24.357], [6.61, 5.235, 24.063], [10.112, 7.763, 23.87], [10.109, 3.764, 25.463], [2.065, 2.375, 19.392], [5.007, 10.465, 20.776], [5.378, 3.963, 20.722], [1.104, 10.645, 20.708], [6.612, 7.762, 23.87], [10.111, 5.235, 24.072], [8.55, 5.3, 20.442], [1.661, 8.758, 21.289], [4.91, 6.366, 22.256], [8.363, 10.769, 20.185], [8.361, 6.35, 24.353], [8.356, 4.912, 25.883], [3.085, 5.259, 20.741], [1.361, 6.352, 24.359], [10.038, 6.838, 17.707], [6.645, 6.211, 20.261], [8.369, 4.036, 22.104], [6.548, 2.263, 15.065], [1.792, 4.337, 19.391], [2.796, 1.535, 16.872], [4.612, 2.753, 15.472], [3.107, 2.515, 23.873], [3.109, 10.488, 24.072], [9.99, 2.687, 21.759], [10.544, 4.226, 20.466], [9.757, 9.552, 21.018], [1.358, 1.102, 24.359], [6.612, 2.512, 23.873], [6.425, 7.672, 21.738], [3.106, 7.766, 23.875], [1.319, 6.487, 22.263], [4.86, 6.35, 24.354], [3.469, 7.533, 16.982], [4.862, 7.717, 25.829], [4.343, 7.288, 19.926], [10.109, 10.486, 24.067], [4.861, 4.909, 25.881], [6.513, 1.358, 20.069], [6.611, 10.484, 24.066], [6.682, 2.738, 21.79], [1.053, 1.404, 22.238], [9.451, 8.637, 17.417], [1.36, 2.469, 25.834], [3.273, 5.092, 15.554], [10.314, 7.736, 21.687], [3.11, 3.764, 25.459], [10.037, 1.446, 20.156], [8.359, 10.16, 25.884], [1.357, 10.162, 25.884], [5.223, 1.319, 22.225], [10.64, 10.78, 16.23], [3.119, 7.365, 21.739], [3.109, 9.014, 25.46], [4.861, 10.159, 25.883], [1.36, 4.912, 25.886], [4.665, 8.876, 21.916], [8.36, 2.469, 25.832], [7.73, 3.382, 19.854], [4.859, 2.467, 25.828], [3.11, 5.236, 24.07], [10.11, 2.515, 23.876], [6.611, 9.012, 25.456], [10.109, 9.013, 25.456], [5.771, 7.993, 14.079], [2.881, 3.198, 15.859], [3.739, 5.151, 18.367], [1.807, 3.972, 17.264], [4.482, 10.373, 18.677], [4.775, 5.527, 19.824], [2.992, 11.407, 18.571], [9.812, 6.891, 19.938], [1.357, 6.169, 18.508], [2.501, 6.177, 16.846], [7.402, 5.541, 16.74], [8.145, 9.062, 15.191], [6.288, 6.825, 16.663], [8.895, 6.249, 16.04], [6.783, 2.215, 17.258], [8.465, 10.886, 18.17], [8.194, 1.107, 15.469], [6.93, 9.341, 20.707], [7.055, 4.19, 15.59], [5.76, 10.732, 14.839], [6.23, 2.876, 18.732], [2.362, 0.74, 11.2], [8.305, 1.381, 22.075], [1.896, 2.798, 14.549], [7.123, 9.866, 12.356], [4.242, 4.05, 12.709], [0.983, 6.788, 16.148], [6.099, 4.669, 18.241], [9.047, 10.306, 16.529], [8.558, 5.46, 18.318], [4.528, 2.419, 18.746], [6.708, 9.404, 14.129]]}, "run_times": ["melt and quench of 2 cells with the learned potential PET-MAD, 64 runs (176 atoms): 2,081 to 5,469 s each on 4 vCPUs (AMD EPYC, Intel Xeon).", "r²SCAN relaxation, 127 runs (176 atoms): 154 to 815 s each on 16 vCPUs (AMD EPYC, Intel Xeon).", "HSE06 single point, 4 runs (176 atoms): 682 to 804 s each on 16 vCPUs (AMD EPYC, Intel Xeon)."]}